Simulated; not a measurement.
{"formula": "Mg2SbN", "space_group": "R-3m", "property": "optical response and colour of a metal", "method": {"name": "r²SCAN", "program": "dft", "known_error": "In our tests on 21 metals, its reflectance near 633 nm missed the measured one by 4 percentage points in the median, but by 19 to 28 in copper, TiN and AuAl₂, and in an earlier test by 38 in VN."}, "notes": ["The spectrum is that of independent particles, without local fields or spin–orbit coupling. The free electrons' damping isn't calculated, but taken as 0.1 eV. The transitions between bands are smeared by 0.1 eV, and their lifetimes, which would smooth peaks and dips, are left out.", "The lowest plasmon is taken as the first energy at which ε₁ rises through zero with an ε₂ under 2, or under 5 if that zero is sharp. The strongest peak of energy loss can lie far higher. Over 8 eV ε₁ often grazes zero, so the plasmon can be many eV wide, and another zero could have counted. Its energy hasn't been tested against measurement."], "values": {"unscreened_plasma_energy_of_free_electrons_eV": 6.39, "least_unscreened_plasma_energy_over_polarisations_eV": 0.3, "polarisation_of_plasmon_and_onset": "across c", "lowest_plasmon_eV": 16.42, "interband_onset_eV": 0.62, "reflectance_percent": {"450 nm": 45, "550 nm": 53, "633 nm": 47, "650 nm": 44}, "permittivity_at_633_nm": {"ε1": -0.27, "ε2": 10}, "dip_in_reflectance": {"wavelength_nm": 670, "reflectance_percent": 40}, "interband_ε2": {"0.5 eV": 0.23, "0.75 eV": 1.7, "1 eV": 3.6, "1.25 eV": 2.8, "1.5 eV": 2.0, "2 eV": 9.5, "3 eV": 5.2, "5 eV": 11}, "plasmonic_quality_−ε1/ε2_at_633_nm": 0.03, "colour_CIELAB": {"L*": 77, "a*": -5, "b*": 6, "C*": 8}, "sunlight_absorbed_by_an_opaque_piece_percent": 42, "daylight_through_a_10_nm_film_percent": 41, "width_of_hyperbolic_range_eV": 1.44, "absorption_of_a_small_sphere_in_water_um2_per_um3": {"400 to 700 nm": 22, "700 to 1350 nm": 3.7}, "mean_interband_ε2_from_800_to_2500_nm": 2.3}, "structure": {"cell": {"a": 3.25, "c": 21.877}, "sites": [["Mg", "6c", 0, 0, 0.2129], ["Sb", "3a", 0, 0, 0], ["N", "3b", 0, 0, 0.5]], "relaxed_in": "r²SCAN", "starting_structure": "a calculated one from the Alexandria database"}, "ground_state": {"method": "r²SCAN", "program": "dft", "energy_above_hull_meV_per_atom": 35, "magnetic_order": "none"}, "notes_on_the_results": {"notes": ["A reflectance is a flat surface's at normal incidence, and the colour is that of its mirror reflection in daylight. They and ε are means over polarisations. The film is free-standing, and the sunlight is AM1.5G. The sphere is far smaller than the wavelength, and a value for a range is a mean over photon energy. The dip is the lowest clear local minimum from 390 to 750 nm, and its place is only rough.", "The crystal is so anisotropic that the film is calculated from the whole tensor of ε, and not from its mean. The film's value is the daylight that passes through flat grains which are much wider than the wavelength, averaged over all their orientations, for unpolarised light that falls face on. A single crystal 10 nm thick would pass 27 to 55%, depending on its orientation. A film whose grains are far smaller than its thickness would pass 41%, by Bruggeman's effective medium. We haven't tested either model of the grains against a measured film, and grains of a size between them can give a value outside both.", "The free electrons' plasma energy is 6.39 eV (7.8 across c and 0.3 along c). The plasmon is given for light polarised across c, where the crystal conducts best. That polarisation's ε₁ first rises through zero at 4.00 eV, but with an ε₂ of 6.4 that is too damped to count as a plasmon. The lowest zero that is sharp, or has little loss, is the plasmon at 16.42 eV.", "Up to 8 eV, the mean ε₂ of the transitions between bands has local peaks of 3.6 at 1.0 eV, 9.5 at 2.0 eV and 13 at 4.5 eV. For light polarised across c, the ε₂ of the transitions between bands first reaches 1 at 0.62 eV. A clear window, in which it stays under 1 just above the plasmon, is looked for only where the plasmon lies under 5 eV.", "At 633 nm, by axis, ε is −5.5 + 15i across c and 10 + 0.51i along c. Depending on the polarisation, it reflects 57% across c and 27% along c, a contrast of 30 points.", "Between 0.5 and 5 eV, a small sphere of it in water absorbs with its most prominent peak at 1.76 eV, where its cross-section for each volume is 21 μm² per μm³ and ε is −5.0 + 5.7i for the polarisation that absorbs most. By 5 eV that cross-section has risen further, to 68. The sphere's plasmon needs ε₁ near −3.5 and a small ε₂.", "From 0.3 eV, the lowest energy that is looked at, to 1.74 eV the crystal is hyperbolic: ε₁ is negative for one polarisation and positive for another, and in both larger in size than ε₂. The loss matters least at 0.71 eV, where ε is −106 + 19i across c and 9.2 + 0.23i along c. Its upper end is set by the negative ε₁, and just beyond it ε is −5.5 + 5.5i across c."]}, "run_times": {"this_property": ["r²SCAN single point with independent-particle optics (4 atoms, 968 k-points, 42 bands, k·p interpolation between the k-points): 37 s on 4 vCPUs (AMD EPYC)."]}}